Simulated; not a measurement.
{"material": "amorphous Zn₅₇In₂₄Hf₁₄Al₅ oxide", "family": "amorphous oxide semiconductors", "design": {"base": "Zn", "second": "In", "second_percent": 24, "third": "Hf", "third_percent": 14, "fourth": "Al", "fourth_percent": 5}, "nominal_atomic_percent": {"Al": 2.19, "Hf": 6.13, "In": 10.5, "O": 56.24, "Zn": 24.95}, "method": "One cell of this glass, which learned potentials quenched from the melt and DFT then relaxed. One cell's values scatter about the glass's. Springs kept the hot anions from pairing. So fast a quench leaves more disorder than a real glass has, and the composition may really crystallise or unmix. VASP then calculated the cells in r²SCAN+rVV10 at one k-point, without spin. A cell counts as relaxed if no force is over 0.15 eV/Å. A learned potential proposes how the ions follow a strain or a field, and directions in which it slides are pinned. That can leave one cell's modulus a fifth too high. The moduli are Voigt's averages, an upper bound. Neighbours are counted within 1.32 times the cation's usual distance to its three nearest anions, and their means are over the cations. The mean bond length averages each kind of bond's median. The formation energy is from the elements' crystals and molecules, whose runs had their own cutoff and k-meshes, with no correction. The electrons' responses are plain r²SCAN's. The spectrum is of independent electrons on a finer mesh, with the empty bands raised by HSE06's shift. Tauc's line is fitted where α is 30,000 to 200,000 per cm, and no gap is given where it ends well below the cells' lowest transitions. The index is at 633 nm, from ε∞ in a finite field, with that spectrum's dispersion.", "check_against_measurements": {"summary": "Against measurements on dense films and bulk glasses of oxides and oxynitrides, this method's mean error, and its root-mean-square error in a change, were: density 1% low and 5% (45 cases); Young's modulus 18% low and 21% (29 cases); index 1% high and 3% (34 cases); dielectric constant κ 3% low and 37% (76 cases); Tauc gap 13% low and 23% (31 cases, and 1 with no value). Over amorphous materials of all sorts, they were 1% high and 2% for 50 bond lengths, and 1% high and 13% for 53 coordination numbers. No formation energy or thermal conductivity was compared.", "properties": {"density": {"bar": "met", "least_change_taken_as_resolved": "12%"}, "Young's modulus": {"bar": "missed, with an error in a change of 21% (23% among films), against a bar of 11% and 64% for predicting no change", "least_change_taken_as_resolved": "26%"}, "refractive index": {"bar": "missed, with an error in a change of 4.1% among films, against a bar of 3.5% and 19% for predicting no change", "least_change_taken_as_resolved": "7%"}, "dielectric constant κ": {"bar": "missed, with an error in a change of 37% (45% among films), against a bar of 15% and 90% for predicting no change", "least_change_taken_as_resolved": "57%"}, "mean bond length": {"bar": "missed, with an error in a change of 2.7% among films, against a bar of 2% and 22% for predicting no change", "least_change_taken_as_resolved": "4%"}, "mean coordination number": {"bar": "missed, with an error in a change of 13% (15% among films), against a bar of 10% and 69% for predicting no change", "least_change_taken_as_resolved": "17%"}}}, "atoms_in_the_cell": {"Al": 2, "Hf": 6, "In": 10, "O": 55, "Zn": 25}, "density_g_per_cm3": 6.598, "youngs_modulus_gpa": 107.234, "mean_coordination": 4.837, "mean_bond_length_angstrom": 2.042, "formation_energy_ev_per_atom": -2.08, "bulk_modulus_gpa": 117.706, "shear_modulus_gpa": 39.77, "failures": [], "structure_from_the_learned_potential": {"cubic_cell_side_angstrom": 10.653, "positions_angstrom": {"Al": [[1.603, 8.037, 0.708], [3.775, 8.725, 7.131]], "Hf": [[5.889, 7.73, 0.747], [7.687, 0.65, 5.045], [6.597, 9.287, 8.168], [7.457, 5.629, 3.479], [1.652, 8.829, 4.335], [1.327, 5.883, 8.165]], "In": [[0.988, 8.986, 7.986], [9.461, 8.506, 10.23], [4.612, 4.532, 2.43], [4.805, 2.133, 0.283], [5.702, 10.55, 2.5], [5.779, 5.95, 6.777], [9.168, 8.649, 2.533], [3.77, 0.52, 5.396], [0.43, 0.822, 10.473], [9.958, 3.594, 3.609]], "O": [[4.648, 4.328, 6.271], [9.37, 10.268, 0.948], [2.576, 7.358, 7.559], [6.651, 1.224, 1.22], [0.886, 7.029, 4.715], [0.788, 4.604, 2.437], [0.873, 1.604, 1.814], [6.375, 3.915, 3.662], [3.291, 3.414, 1.183], [4.891, 10.417, 7.103], [8.604, 1.863, 3.43], [6.158, 6.745, 4.865], [5.226, 7.774, 7.574], [7.82, 8.025, 0.977], [1.696, 4.671, 6.571], [5.568, 0.931, 4.331], [9.34, 0.8, 6.063], [8.662, 4.582, 2.179], [6.075, 6.132, 2.112], [2.068, 8.054, 2.49], [7.405, 0.465, 8.703], [10.232, 6.524, 7.337], [7.573, 9.858, 3.513], [8.852, 4.745, 4.995], [3.332, 7.635, 0.169], [0.642, 4.846, 9.885], [4.065, 0.369, 1.111], [3.59, 8.724, 5.317], [9.352, 1.984, 10.075], [1.837, 1.994, 9.51], [7.309, 9.642, 6.232], [6.902, 2.24, 6.197], [4.666, 2.172, 8.872], [1.656, 9.816, 0.456], [2.926, 9.717, 8.474], [8.746, 5.267, 10.078], [0.725, 2.451, 4.596], [10.57, 9.838, 3.63], [10.231, 10.191, 8.916], [1.203, 9.802, 6.128], [5.641, 9.259, 10.013], [7.378, 5.03, 7.584], [3.108, 4.893, 8.935], [5.761, 6.33, 9.959], [2.78, 1.929, 6.68], [3.508, 5.887, 3.668], [8.675, 7.24, 4.021], [0.763, 7.644, 9.592], [6.019, 3.713, 0.889], [5.124, 8.606, 2.453], [10.508, 7.44, 1.252], [8.087, 8.105, 8.696], [9.883, 3.011, 7.528], [2.499, 0.085, 3.861], [3.608, 3.187, 3.929]], "Zn": [[0.356, 0.606, 5.138], [9.94, 6.359, 5.446], [10.138, 5.447, 0.925], [9.758, 3.705, 9.371], [3.668, 9.582, 10.348], [2.325, 0.197, 1.988], [9.278, 1.07, 8.008], [4.485, 7.544, 3.927], [6.014, 1.472, 7.735], [7.246, 8.359, 4.867], [3.653, 3.501, 7.715], [2.027, 2.894, 2.795], [3.952, 6.538, 9.387], [6.949, 4.951, 10.48], [7.98, 0.722, 10.608], [3.013, 0.979, 8.392], [0.926, 2.89, 6.528], [9.946, 0.746, 2.535], [2.991, 4.662, 5.143], [8.3, 3.657, 6.566], [2.148, 3.732, 10.336], [7.351, 2.868, 2.159], [8.618, 6.258, 8.376], [5.372, 2.945, 4.976], [1.619, 6.201, 3.083]]}}, "structure_relaxed_by_dft": {"cubic_cell_side_angstrom": 10.641, "positions_angstrom": {"Al": [[1.616, 8.027, 0.707], [3.774, 8.711, 7.123]], "Hf": [[5.854, 7.721, 0.733], [7.683, 0.664, 5.022], [6.593, 9.292, 8.147], [7.441, 5.626, 3.472], [1.645, 8.802, 4.335], [1.328, 5.872, 8.19]], "In": [[0.966, 8.945, 7.961], [9.455, 8.489, 10.217], [4.603, 4.522, 2.433], [4.799, 2.133, 0.285], [5.704, 10.535, 2.49], [5.774, 5.941, 6.782], [9.149, 8.633, 2.525], [3.77, 0.522, 5.383], [0.43, 0.822, 10.461], [9.946, 3.591, 3.59]], "O": [[4.632, 4.331, 6.282], [9.364, 10.251, 0.943], [2.616, 7.322, 7.572], [6.644, 1.227, 1.215], [0.904, 6.997, 4.721], [0.786, 4.599, 2.429], [0.865, 1.606, 1.811], [6.371, 3.916, 3.662], [3.287, 3.395, 1.199], [4.882, 10.402, 7.098], [8.595, 1.863, 3.423], [6.153, 6.727, 4.863], [5.241, 7.778, 7.556], [7.799, 8.018, 0.963], [1.677, 4.666, 6.582], [5.565, 0.924, 4.331], [9.342, 0.815, 6.034], [8.647, 4.574, 2.165], [6.058, 6.126, 2.096], [2.079, 8.05, 2.486], [7.405, 0.476, 8.685], [10.244, 6.572, 7.338], [7.567, 9.849, 3.501], [8.842, 4.734, 4.983], [3.346, 7.626, 0.179], [0.636, 4.84, 9.89], [4.054, 0.379, 1.124], [3.582, 8.718, 5.31], [9.348, 1.993, 10.099], [1.835, 1.989, 9.493], [7.313, 9.648, 6.226], [6.895, 2.236, 6.187], [4.653, 2.169, 8.865], [1.654, 9.807, 0.451], [2.906, 9.689, 8.459], [8.736, 5.278, 10.062], [0.73, 2.469, 4.585], [10.563, 9.806, 3.619], [10.226, 10.177, 8.904], [1.185, 9.774, 6.118], [5.631, 9.271, 10.003], [7.377, 5.019, 7.576], [3.099, 4.885, 8.948], [5.753, 6.331, 9.919], [2.771, 1.916, 6.669], [3.501, 5.871, 3.67], [8.668, 7.227, 4.013], [0.782, 7.623, 9.59], [6.001, 3.719, 0.879], [5.116, 8.596, 2.446], [10.505, 7.434, 1.255], [8.085, 8.11, 8.678], [9.872, 2.996, 7.534], [2.455, 0.098, 3.88], [3.614, 3.172, 3.944]], "Zn": [[0.378, 0.608, 5.108], [9.934, 6.343, 5.446], [10.122, 5.448, 0.925], [9.733, 3.703, 9.368], [3.656, 9.592, 10.335], [2.316, 0.188, 1.998], [9.27, 1.056, 7.983], [4.481, 7.529, 3.923], [6.001, 1.479, 7.727], [7.235, 8.355, 4.862], [3.63, 3.497, 7.719], [2.027, 2.867, 2.82], [3.945, 6.561, 9.333], [6.938, 4.95, 10.454], [7.969, 0.72, 10.592], [3.011, 0.96, 8.379], [0.922, 2.877, 6.529], [9.929, 0.735, 2.528], [2.973, 4.66, 5.15], [8.299, 3.645, 6.555], [2.142, 3.723, 10.347], [7.349, 2.871, 2.133], [8.611, 6.262, 8.357], [5.373, 2.956, 4.99], [1.62, 6.191, 3.06]]}}, "run_times": ["melt and quench on the learned potential PET-MAD-S 1.6 (with VASP's single points, to correct its pressure), 6 runs (96 to 103 atoms): 2,289 to 4,737 s each on 16 vCPUs (AMD EPYC, Intel Xeon).", "r²SCAN+rVV10 relaxation in VASP, 6 runs (96 to 103 atoms): 1,065 to 23,161 s each on 16 vCPUs (AMD EPYC).", "r²SCAN response to a field in VASP, 3 runs (96 atoms): 2,172 to 3,431 s each on 16 vCPUs (AMD EPYC).", "r²SCAN+rVV10 force constants in VASP, 3 runs (96 atoms): 1,841 to 4,486 s each on 16 vCPUs (AMD EPYC, Intel Xeon).", "r²SCAN+rVV10 elastic constants in VASP, 5 runs (96 to 103 atoms): 2,638 to 7,363 s each on 16 vCPUs (AMD EPYC, Intel Xeon).", "HSE06 levels in VASP, 3 runs (96 atoms): 257 to 392 s each on 16 vCPUs (AMD EPYC).", "r²SCAN optical spectrum in VASP, 3 runs (96 atoms): 1,854 to 2,526 s each on 16 vCPUs (AMD EPYC)."]}